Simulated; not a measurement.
{"formula": "Mg14AgSn", "space_group": "P4/mmm", "property": "electric field gradients and quadrupole couplings", "method": {"name": "r²SCAN", "program": "dft", "known_error": "In our tests on 74 crystals, 83 quadrupole couplings of various elements lay typically 10% from the measured ones, and within 25% four times in five, though small ones can be far off."}, "notes": ["Spin–orbit coupling is left out, which can move the gradients at and beside Sn. In our tests it moved some heavy elements' by next to nothing, and Bi's in Bi₂Se₃ by over half."], "caution": "Some of these results are doubtful; see the notes after them.", "structure": {"cell": {"a": 6.291, "c": 8.864}, "sites": [["Mg", "1a", 0, 0, 0], ["Mg", "1c", 0.5, 0.5, 0], ["Mg", "2e", 0, 0.5, 0.5], ["Mg", "2f", 0, 0.5, 0], ["Mg", "8r", 0.2451, 0.2451, 0.2596], ["Ag", "1b", 0, 0, 0.5], ["Sn", "1d", 0.5, 0.5, 0.5]], "relaxed_in": "r²SCAN", "starting_structure": "a calculated one from the Alexandria database"}, "values": {"sites": null}, "ground_state": {"method": "r²SCAN", "program": "dft", "energy_above_hull_meV_per_atom": 52, "magnetic_order": "none"}, "notes_on_the_results": {"notes": ["The gradients are for atoms at rest. Vzz is the tensor's principal value of largest size, in 10²¹ V/m², and η its asymmetry. C_Q is the size of eQVzz/h, for ²⁵Mg, which has spin 5/2 and Q = +199 mb (Stone, IAEA, INDC(NDS)-0833, 2021). A site's number counts its element's sites in the structure's order. None is given as a value, since a gradient at Mg didn't settle.", "At Mg1, Vzz = −0.037 along c and η = 0, so ²⁵Mg has C_Q = 0.179 MHz and its highest NQR line at 0.054 MHz. A coarser mesh of k-points changes it by 92%.", "At Mg2, Vzz = −0.27 along c and η = 0, so ²⁵Mg has C_Q = 1.31 MHz and its highest NQR line at 0.394 MHz. A coarser mesh of k-points changes it by 7%.", "At Mg3, Vzz = +0.48 at right angles to c (towards a neighbouring Sn) and η = 0.42, so ²⁵Mg has C_Q = 2.32 MHz and its highest NQR line at 0.674 MHz. A coarser mesh of k-points changes it by 12%.", "The gradient at Mg4 didn't settle, since its Vzz of about +0.09 changes by 0.05 on a coarser mesh of k-points.", "At Mg5, Vzz = +0.23 along its bonds to Mg and Sn and η = 0.52, so ²⁵Mg has C_Q = 1.09 MHz and its highest NQR line at 0.312 MHz. A coarser mesh of k-points changes it by 24%.", "Vzz at other sites: Ag +1.74, Sn +2.38. Vzz at Sn is unsure, since it changes much with the k-points.", "At another element's site that isn't called unsure, a coarser mesh of k-points may change the gradient by up to a quarter, or by 0.04 × 10²¹ V/m² where it is small."]}, "run_times": {"this_property": ["r²SCAN single point with electric field gradients (16 atoms, 490 k-points): 12 s on 16 vCPUs (AMD EPYC).", "r²SCAN single point with electric field gradients (16 atoms, 256 k-points): 31 s on 4 vCPUs (AMD EPYC).", "Together these used 5.3 vCPU-minutes."]}}